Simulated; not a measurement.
{"formula": "Y4SiSe2S", "space_group": "P2/m", "property": "electric field gradients and quadrupole couplings", "method": {"name": "r²SCAN", "program": "dft", "known_error": "In our tests on 74 crystals, 83 quadrupole couplings of various elements lay typically 10% from the measured ones, and within 25% four times in five, though small ones can be far off."}, "notes": ["The gradients are for atoms at rest. Vzz is the tensor's principal value of largest size. A coupling is the size of eQVzz/h, for the isotope's tabulated quadrupole moment Q (Stone, IAEA, INDC(NDS)-0833, 2021). A site's number counts its element's sites in the structure's order."], "caution": "Some of these results are doubtful; see the notes after them.", "structure": {"cell": {"a": 6.992, "b": 4.046, "c": 7.092, "beta": 109.23}, "sites": [["Y", "2m", 0.2522, 0, 0.7681], ["Y", "2n", 0.2417, 0.5, 0.2337], ["Si", "1a", 0, 0, 0], ["Se", "1f", 0, 0.5, 0.5], ["Se", "1g", 0.5, 0, 0.5], ["S", "1e", 0.5, 0.5, 0]], "relaxed_in": "r²SCAN", "starting_structure": "a calculated one from the Alexandria database"}, "values": {"sites": {"Y1": {"Vzz_1e21_V_per_m2": -4.63, "asymmetry": 0.04}, "Y2": {"Vzz_1e21_V_per_m2": 4.57, "asymmetry": 0.24}, "Si": {"Vzz_1e21_V_per_m2": 0.19, "asymmetry": 0.02}, "Se1": {"Vzz_1e21_V_per_m2": -2.15, "asymmetry": 0.93}, "Se2": {"Vzz_1e21_V_per_m2": -2.32, "asymmetry": 0.85}, "S": {"Vzz_1e21_V_per_m2": -1.19, "asymmetry": 0.17, "Vzz_axis": "along a", "isotope": "33S", "quadrupole_coupling_size_MHz": 2.0, "highest_NQR_line_MHz": 1.01}}}, "ground_state": {"method": "r²SCAN", "program": "dft", "energy_above_hull_meV_per_atom": 6, "magnetic_order": "none"}, "notes_on_the_results": {"notes": ["By Löwdin's projections, S's p orbital along the axis of Vzz holds 1.59 electrons, and the two across it 1.58 each on average. These counts move charge from anions to cations, so they compare only between sites with like neighbours, and to about 0.03 electron. In our tests an imbalance of under 0.2 electron followed the gradient poorly.", "At Y1, Y2, Si, Se1 and Se2, a coarser mesh of k-points may change the gradient by up to a quarter, or by 0.04 × 10²¹ V/m² where it is small.", "Where the asymmetry is near 1, Vzz's sign and axis say little."]}, "run_times": {"this_property": ["r²SCAN single point with electric field gradients, 2 runs (8 atoms): 15 s (960 k-points) and 29 s (2,000 k-points) on 16 vCPUs (AMD EPYC).", "r²SCAN single point (8 atoms, 432 k-points): 13 s on 16 vCPUs (AMD EPYC).", "Together these used 15 vCPU-minutes."]}}